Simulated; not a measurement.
{"formula": "Lu2OsB6", "space_group": "Pbam", "property": "electric field gradients and quadrupole couplings", "method": {"name": "r²SCAN", "program": "dft", "known_error": "These runs use's own PAW data, which differ from the ground state's."}, "notes": ["The gradients are for atoms at rest. Vzz is the tensor's principal value of largest size. A coupling is the size of eQVzz/h, for the isotope's tabulated quadrupole moment Q (Stone, IAEA, INDC(NDS)-0833, 2021). A site's number counts its element's sites in the structure's order.", "Spin–orbit coupling is left out, which can move the gradients at and beside Lu and Os. In our tests it moved some heavy elements' by next to nothing, and Bi's in Bi₂Se₃ by over half.", "We haven't compared a gradient at Os with measurement, so the known error doesn't cover it."], "caution": "Some of these results are doubtful; see the notes after them.", "structure": {"cell": {"a": 9.006, "b": 11.368, "c": 3.578}, "sites": [["Lu", "4g", 0.0561, 0.1262, 0], ["Lu", "4g", 0.1802, 0.414, 0], ["Os", "4g", 0.1372, 0.6788, 0], ["B", "4h", 0.019, 0.2868, 0.5], ["B", "4h", 0.0531, 0.5662, 0.5], ["B", "4h", 0.1069, 0.9704, 0.5], ["B", "4h", 0.1307, 0.8155, 0.5], ["B", "4h", 0.2084, 0.2342, 0.5], ["B", "4h", 0.2489, 0.5793, 0.5]], "relaxed_in": "r²SCAN", "starting_structure": "a calculated one from the Materials Project"}, "values": {"sites": {"Lu1": {"Vzz_1e21_V_per_m2": 6.32, "asymmetry": 0.73, "isotope": "175Lu", "quadrupole_coupling_size_MHz": 533, "highest_NQR_line_MHz": 108}, "Lu2": {"Vzz_1e21_V_per_m2": -7.38, "asymmetry": 0.53, "isotope": "175Lu", "quadrupole_coupling_size_MHz": 622, "highest_NQR_line_MHz": 129}, "Os": {"Vzz_1e21_V_per_m2": 6.49, "asymmetry": 0.8, "Vzz_axis": "at 80° to its shortest bond (to B)", "isotope": "189Os", "quadrupole_coupling_size_MHz": 135, "highest_NQR_line_MHz": 74.4}, "B1": {"Vzz_1e21_V_per_m2": 0.47, "asymmetry": 0.6, "isotope": "11B", "quadrupole_coupling_size_MHz": 0.461, "highest_NQR_line_MHz": 0.244}, "B2": {"Vzz_1e21_V_per_m2": 0.72, "asymmetry": 0.94, "isotope": "11B", "quadrupole_coupling_size_MHz": 0.709, "highest_NQR_line_MHz": 0.403}, "B3": {"Vzz_1e21_V_per_m2": 0.76, "asymmetry": 0.16, "isotope": "11B", "quadrupole_coupling_size_MHz": 0.75, "highest_NQR_line_MHz": 0.377}, "B4": {"Vzz_1e21_V_per_m2": 0.96, "asymmetry": 0.55, "isotope": "11B", "quadrupole_coupling_size_MHz": 0.944, "highest_NQR_line_MHz": 0.495}, "B5": {"Vzz_1e21_V_per_m2": 0.75, "asymmetry": 0.78, "isotope": "11B", "quadrupole_coupling_size_MHz": 0.732, "highest_NQR_line_MHz": 0.401}, "B6": {"Vzz_1e21_V_per_m2": 0.65, "asymmetry": 0.54, "isotope": "11B", "quadrupole_coupling_size_MHz": 0.634, "highest_NQR_line_MHz": 0.332}}}, "ground_state": {"method": "r²SCAN", "program": "dft", "energy_above_hull_meV_per_atom": 0, "magnetic_order": "none"}, "notes_on_the_results": {"notes": ["By Löwdin's projections in the DFT code, Os's d orbitals hold 6.75 electrons, and dxy + dx²−y² − (dxz + dyz)/2 − dz² is −0.10, with z along the axis of Vzz. These counts move charge from anions to cations, so they compare only between sites with like neighbours, and to about 0.03 electron. A positive imbalance makes Vzz more positive, but uneven p orbitals, which aren't counted, often outweigh it.", "At Lu1, Lu2, B1, B2, B3, B4, B5 and B6, a coarser mesh of k-points may change the gradient by up to a quarter, or by 0.04 × 10²¹ V/m² where it is small.", "Where the asymmetry is near 1, Vzz's sign and axis say little."]}, "run_times": {"this_property": ["r²SCAN single point with electric field gradients (36 atoms, 280 k-points): 97 s on 4 vCPUs (Intel Xeon).", "r²SCAN single point with electric field gradients on a coarser k-mesh as a check (36 atoms, 144 k-points): 64 s on 4 vCPUs (Intel Xeon).", "r²SCAN single point (36 atoms, 240 k-points): 56 s on 16 vCPUs (AMD EPYC).", "Together these used 26 vCPU-minutes."]}}